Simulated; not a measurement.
{"formula": "KSbF4", "space_group": "Pmmn", "property": "refractive index and optical absorption", "method": {"name": "r²SCAN by independent particles, moved to HSE06's gap, without excitons, local fields, phonons or spin–orbit coupling", "program": "dft", "known_error": "In our tests on 54 crystals with direct gaps over 1.2 eV, it missed the refractive index measured below the gap by 3% on average, while Abbe numbers were about a quarter too high, and absorption near the edge was often only half the measured."}, "notes": ["If p, d or f levels of Sb form a band edge, spin–orbit coupling mixes them, which can brighten a weak or forbidden transition, though not one that parity forbids, and can shrink the spread between polarisations.", "The onsets rest on HSE06's gap, which is too narrow in such halides, and leave out excitons, which lower a real edge and so take back part of that error. In our tests on five, that gap lay from 1.5 eV under the measured edge of absorption to 0.3 above it.", "Coordinates of k are in the reciprocal axes of the conventional cell.", "The remaining notes are on the crystal's structure and ground state.", "The gap of a halide in r²SCAN is typically 25 to 35% too narrow, by our tests."], "values": {"refractive_index_at_long_wavelengths": 1.57, "electronic_permittivity": 2.47, "refractive_index_at_589_nm": 1.59, "refractive_index_at_589_nm_by_polarisation": {"along a": 1.6, "along b": 1.6, "along c": 1.58}, "birefringence_at_long_wavelengths": 0.023, "birefringence_at_589_nm": 0.024, "abbe_number": 36, "onset_of_direct_absorption_at_1_per_μm_eV": 5.91, "onset_above_band_gap_eV": 0.22, "onset_of_direct_absorption_at_10_per_μm_eV": 5.94, "direct_absorption_at_589_nm_per_μm": 0, "efficiency_of_an_ideal_solar_cell_0.5_μm_thick_by_direct_absorption_percent": 0.0}, "structure": {"origin_choice": 2, "cell": {"a": 11.538, "b": 16.164, "c": 4.542}, "sites": [["K", "4c", 0, 0, 0], ["K", "4e", 0.25, 0.1332, 0.3908], ["Sb", "4e", 0.25, 0.5958, 0.5718], ["Sb", "4f", 0.4998, 0.25, 0.9452], ["F", "4e", 0.25, 0.5398, 0.9524], ["F", "4f", 0.0787, 0.25, 0.3297], ["F", "8g", 0.0959, 0.651, 0.8104], ["F", "8g", 0.117, 0.1587, 0.8793], ["F", "8g", 0.1319, 0.5082, 0.482]], "relaxed_in": "r²SCAN", "starting_structure": "a measured one from the Crystallography Open Database"}, "ground_state": {"method": "r²SCAN", "program": "dft", "energy_above_hull_meV_per_atom": 0, "magnetic_order": "none"}, "notes_on_the_results": {"notes": ["Every transition is moved up by 0.77 eV, which makes the least direct gap 5.74 eV, as in HSE06. The band gap in HSE06 is 5.69 eV, and without phonons nothing is absorbed between the two.", "The transition across r²SCAN's least direct gap, at the zone-boundary point k = (0.5, 0.5, 0), is forbidden or nearly so: its Kane energy 2|p|²/m is under 0.01 eV. The first transition at that point whose mean Kane energy is 1 eV or more lies 0.71 eV higher.", "Some polarisation reaches 1 per μm at 5.90 eV, and at 6.07 eV all of them do, a spread of 0.17 eV. By axis, it is first reached at 5.95 eV along a, 6.07 eV along b and 5.90 eV along c.", "Up to 13 eV, the mean ε₂, smoothed by 0.1 eV, has peaks of 4.2 at 6.6 eV, 1.9 at 8.7 eV and 1.7 at 9.4 eV.", "Spin–orbit coupling, which is left out, narrows the band gap by 0.06 eV, but hardly changes the least direct one."]}, "run_times": {"this_property": ["HSE06 single point with band energies (48 atoms, 8 k-points, bands at 6 k-points): 36 s on 32 vCPUs (AMD EPYC).", "r²SCAN single point with independent-particle optics (48 atoms, 20 k-points, 10-point k-mesh for the optics, 376 bands, k·p interpolation between the k-points): 59 s on 16 vCPUs (Intel Xeon).", "r²SCAN single point with independent-particle optics (48 atoms, 20 k-points, 1 k-point for the optics, 101 empty bands): 32 s on 16 vCPUs (AMD EPYC).", "Together these used 43 vCPU-minutes."]}}